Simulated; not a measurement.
{"formula": "V3Rh2Ir", "space_group": "Ima2", "property": "relaxed structure and formation energy", "method": {"name": "r²SCAN", "program": "dft", "known_error": "On magnetic metals in our tests, it missed measured formation enthalpies by 0.08 eV per atom and volumes by 2% on average. Its competing phases and elements may have used any of our builds. Put on one zero, their energies agreed within 0.13 meV per atom in nine of ten, but about one magnetic run in fifty ended in another state."}, "notes": ["A learned potential took the relaxation's first steps, and DFT finished it. No distortion of lower symmetry was looked for, except any that an order of spins or orbitals brings, so the crystal may be unstable against one.", "The values with spin–orbit coupling rest on a further run, with no atom moved and the spins started along c. All the others leave it out.", "The hull is built from a list of measured and predicted phases of these elements, in the same method. Most of those were relaxed by a learned potential and then loosely by DFT, which in a few left the potential's cell as it was.", "In our tests the cohesive energies of 22 transition metals missed by 0.4 eV per atom on average, and a compound carries its elements' errors in proportion.", "The states at the Fermi level are averaged over about 0.1 eV.", "A label such as V1 counts that element's sites, in the structure's order.", "The formation energy is relative to bcc V, fcc Rh and fcc Ir.", "Our list of phases has no other structure of this formula, so none was compared.", "r²SCAN can give a metal moments that are too large, or that the real one lacks, and can choose the wrong order."], "caution": "Some of these results are doubtful; see the notes after them.", "structure": {"cell": {"a": 3.99, "b": 11.531, "c": 7.102}, "sites": [["V", "4b", 0.25, 0.0699, 0], ["V", "4b", 0.25, 0.0993, 0.4996], ["V", "4b", 0.25, 0.7218, 0.4987], ["Rh", "4b", 0.25, 0.2488, 0.7493], ["Rh", "4b", 0.25, 0.5834, 0.2184], ["Ir", "4b", 0.25, 0.5846, 0.7814]], "relaxed_in": "r²SCAN", "before_relaxation": {"source": "a calculated one from the Alexandria database", "space_group": "Imma", "cell": {"a": 3.878, "b": 7.3, "c": 11.706}, "sites": [["V", "4a", 0, 0, 0], ["V", "8h", 0, 0.0007, 0.3329], ["Rh", "4e", 0, 0.25, 0.5014], ["Rh", "4e", 0, 0.25, 0.833], ["Ir", "4e", 0, 0.25, 0.1655]]}}, "values": {"formation_energy_eV_per_atom": -0.479, "energy_above_hull_meV_per_atom": 27, "cohesive_energy_eV_per_atom": 5.82, "band_gap_eV": 0.0, "states_at_fermi_level_per_eV_per_atom": 0.51, "unenhanced_sommerfeld_coefficient_mJ_per_K2_per_mol_of_atoms": 1.2, "density_g_per_cm3": 11.2, "volume_Å3_per_atom": 13.61, "magnetic_order": "ferrimagnetic", "kind_of_order_is_decided_in_this_method": true, "net_moment_μB_per_formula_unit": 0.86, "formation_energy_with_spin_orbit_eV_per_atom": -0.478, "band_gap_with_spin_orbit_eV": 0.0, "states_at_fermi_level_with_spin_orbit_per_eV_per_atom": 0.52, "dimensions_of_bonding": 3, "is_polar": true, "nearest_neighbours_Å": {"V–Rh": 2.47, "V–Ir": 2.53, "V–V": 2.56}, "neighbours": {"V1": "4 V (2 at 2.56 and 2 at 2.65 Å), 5 Rh at 2.67 to 2.83 Å and 3 Ir (1 at 2.68 and 2 at 2.83 Å) [cuboctahedron]", "V2": "5 Rh at 2.47 to 2.62 Å, 3 Ir (2 at 2.53 and 1 at 2.63 Å) and 4 V (2 at 2.87 and 2 at 3.04 Å) [distorted cuboctahedron]", "V3": "6 Rh (1 at 2.55, 4 at 2.69 and 1 at 2.73 Å), 2 Ir at 2.56 and 2.71 Å and 4 V (2 at 2.65 and 2 at 2.87 Å) [cuboctahedron]", "Rh1": "8 V at 2.47 to 2.74 Å, 2 Rh at 2.77 Å and 2 Ir at 2.78 Å [cuboctahedron]", "Rh2": "8 V at 2.53 to 2.83 Å, 4 Rh at 2.77 Å and 1 Ir at 3.10 Å", "Ir": "8 V at 2.53 to 2.83 Å, 3 Rh (2 at 2.78 and 1 at 3.10 Å) and 2 Ir at 2.79 Å"}, "lowest_mixture_of_other_formulas": [{"formula": "V3Ir", "space_group": "Pm-3n", "share_of_atoms": 0.444, "formation_energy_eV_per_atom": -0.563, "structure_is_from": "the Materials Project"}, {"formula": "VRh3", "space_group": "P6_3/mmc", "share_of_atoms": 0.444, "formation_energy_eV_per_atom": -0.424, "structure_is_from": "the Materials Project"}, {"formula": "VIr", "space_group": "Cmmm", "share_of_atoms": 0.111, "formation_energy_eV_per_atom": -0.605, "structure_is_from": "the Materials Project"}], "energy_above_that_mixture_meV_per_atom": 27}, "notes_on_the_results": {"notes": ["The crystal's relaxation began in space group Imma with 12 atoms in the primitive cell, and didn't keep that symmetry.", "The VRh₃ in the mixture lies 9 meV per atom below a measured form, which is in space group Pm-3m (COD 1523066).", "Against the structure on which the magnetic orders were first compared, the lowest one's relaxation strains the crystal by up to 2.9% and shifts atoms by up to 0.33 Å."]}, "run_times": {"relaxation_and_ground_state": ["The learned potential PET-OMat, first guess at the structure, which DFT may not use (12 atoms): 13 s on 4 vCPUs (AMD EPYC).", "r²SCAN single point (12 atoms, 72 k-points, spin-polarised): 7.3 min on 4 vCPUs (Intel Xeon).", "r²SCAN single point, 3 runs (spin-polarised, light settings): from 2.0 min (24 atoms, 150 k-points) to 3.4 min (12 atoms, 189 k-points) on 16 vCPUs (Intel Xeon), summing to 8.3 min.", "r²SCAN relaxation, 8 runs (spin-polarised): from 19 s (12 atoms, 288 k-points, 5 steps) to 2.2 min (24 atoms, 320 k-points, 4 steps) on 16 vCPUs (Intel Xeon), summing to 8.2 min.", "r²SCAN single point, 7 runs (12 atoms, 189 k-points, light settings): from 14 s to 54 s (spin-polarised) on 4 vCPUs (Intel Xeon), summing to 4.4 min.", "r²SCAN single point, 23 runs (spin-polarised): from 7 s (12 atoms, 288 k-points, light settings) to 85 s (24 atoms, 320 k-points) on 16 vCPUs, summing to 10 min.", "r²SCAN single point with band energies (12 atoms, 640 k-points, bands at 233 k-points, spin-polarised): 79 s on 16 vCPUs (Intel Xeon).", "r²SCAN single point with density of states (12 atoms, 128 k-points, 1,024-point k-mesh for the density of states, spin-polarised): 29 s on 16 vCPUs (Intel Xeon).", "r²SCAN+SOC single point with density of states (12 atoms, 128 k-points, 1,024-point k-mesh for the density of states): 65 s on 16 vCPUs (Intel Xeon).", "Together these used 8.6 vCPU-hours."]}}